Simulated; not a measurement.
{"material": "amorphous SiO₂/largely crystalline HfO₂ with an oxide layer of 75% Be and 25% Li", "family": "dipole layers between amorphous silica and largely crystalline hafnia", "design": {"dopant": "Li", "codopant": "Be", "share": 75}, "added_cations_1e14_per_cm2": {"Be": 5.44, "Li": 1.81}, "method": "Learned potentials made this structure. NEP89 quenched the two films, and PET-MAD relaxed them, and then, with every mass set to 25 u, melted the middle of the stack at 5000 K, held it at 3200 K for 4.5 ps, cooled it to 1400 K in 9 ps and then to 100 K, and relaxed it. r²SCAN at 500 eV (PAW, Γ point, dipole correction) then relaxed it for up to 12 steps, towards 0.12 eV/Å. Atoms tagged 0 stayed where the potentials put them, and those tagged 2 moved as one body. The undoped stacks' and crystalline oxides' values were calculated beforehand in the DFT code, with the same PAW files. A threshold shift is the vacuum step of a blank, which is the same stack with a layer of HfO₂, less this stack's.", "check_against_measurements": "This method missed its check: for six elements, differences between mean shifts were 0.32 V off, where 0.25 was allowed and predicting no change gives 0.44. That supports a large change's direction, and not its size. The other quantities are unchecked. No measured shift was compared for Be. No measured shift was compared for Li.", "limits": "There is no silicon channel, gate metal or fixed charge, and the layer was put at the interface by hand. The potentials have no explicit long-range electrostatics. PET-MAD's energies favour large dipoles more than r²SCAN's do, so it probably exaggerates differences between layers. The slab's free faces can set its gap. The melt's height is fixed by an assumed volume for each oxide, which the added thickness mostly repeats.", "note": "This is one small glass. Its step scatters from glass to glass by 0.6 to 1.2 V, depending on the layer, so only the mean of many is a prediction. A state's shares are as the DFT code divides it among the atoms, and another division would give other shares.", "zero_of_the_shifts": "The blank only adds HfO₂ to HfO₂, which should shift nothing, yet its vacuum step lies 0.26 ± 0.05 V from that of the stack with no layer, for an unknown cause. So the zero of these shifts is unsure by about that much, and those from the blank were mostly more negative than the measured ones. This layer's mean shift is negative from the blank and positive from the stack with no layer, so the calculation doesn't show which way it moves a threshold.", "threshold_shift_of_all_cells_V": {"mean": -0.21, "standard_error": 0.079, "cells": 128, "mean_from_the_stack_with_no_layer": 0.055}, "r2SCAN": {"vacuum_step_hafnia_less_silica_eV": -1.686, "slab_gap_eV": 4.15, "highest_filled_state_shares": {"Si": 0.0, "O": 0.95, "Hf": 0.03, "Be": 0.01, "Li": 0.0}, "lowest_empty_state_shares": {"Si": 0.0, "O": 0.41, "Hf": 0.58, "Be": 0.0, "Li": 0.0}, "threshold_shift_V": -0.619, "largest_force_left_eV_per_angstrom": 0.104, "dopants": {"Be": {"effective_coordination_number": 3.34, "oxygen_bond_angstrom": 1.602, "share_of_its_oxygens_on_Si": 0.59, "share_of_its_oxygens_on_Hf": 0.65}, "Li": {"effective_coordination_number": 3.63, "oxygen_bond_angstrom": 2.0, "share_of_its_oxygens_on_Si": 0.86, "share_of_its_oxygens_on_Hf": 0.57}}, "Si_O_Si_bridges": 39, "oxygens_on_one_Si": 18, "O_O_bonds": 0}, "structure_from_the_learned_potentials": {"cell_angstrom": [10.5, 10.5, 28.0], "elements": "Si O Si Si Si O O Si O O Si O O O O O Si O Si O O O O Si O Si Si O O O O Si O O O Si Si Si O O O Si Si Si Si O Si O O O O O O Si O O Si O O O O O O O O O Si O O Si O O Hf Hf O O O O Hf O Hf O O O O O O O Hf O O O O Hf Hf O O O Hf Hf O O Hf Hf O O O Hf O O O O O O O Hf Hf O Hf O O O O O O O O Hf O Hf O Hf Hf O O Hf O Hf O Hf O Hf Hf O Be Be Be Li Be Be O O O O O O Be O Li", "tags": "000101000001100001110101011000110100001110110110101011000011010011101011212221211122111211212222122122212211221122212211112211121211211221221111111111111111111", "positions_angstrom": [[4.517, 4.554, 6.383], [3.075, 4.313, 7.077], [4.161, 9.939, 6.4], [5.473, 10.03, 11.069], [8.043, 7.101, 6.466], [0.982, 7.326, 12.218], [4.951, 3.144, 5.727], [3.866, 0.668, 8.881], [1.1, 3.578, 8.743], [8.564, 9.489, 8.832], [5.426, 1.963, 6.744], [9.428, 0.603, 10.919], [0.991, 4.146, 12.269], [9.339, 2.092, 8.472], [1.422, 2.11, 6.636], [8.844, 5.83, 5.87], [1.598, 0.598, 7.217], [2.784, 0.262, 13.848], [4.48, 0.238, 13.979], [7.045, 10.149, 10.822], [9.036, 8.365, 6.528], [4.748, 1.896, 14.229], [6.899, 2.22, 7.309], [7.591, 5.27, 16.2], [2.257, 0.732, 8.695], [5.092, 7.034, 11.029], [8.595, 9.85, 10.435], [7.51, 6.721, 7.964], [4.508, 1.939, 8.098], [8.569, 0.456, 6.575], [4.404, 3.775, 16.28], [3.11, 7.539, 15.428], [5.689, 4.797, 7.49], [3.392, 2.955, 11.898], [2.621, 10.382, 6.181], [6.006, 6.187, 8.262], [9.541, 4.578, 6.585], [8.461, 1.982, 7.09], [3.496, 6.756, 11.476], [5.582, 6.08, 9.821], [9.196, 8.537, 11.268], [9.264, 9.726, 7.365], [10.181, 8.297, 12.558], [3.83, 3.063, 13.429], [1.624, 3.633, 7.19], [1.182, 1.369, 12.022], [1.711, 10.449, 12.614], [5.227, 0.574, 5.929], [2.525, 9.348, 11.716], [0.638, 4.596, 6.326], [9.613, 3.576, 10.643], [5.017, 7.252, 7.542], [2.821, 1.75, 16.306], [2.537, 7.81, 12.314], [9.304, 4.631, 8.219], [4.519, 5.859, 5.392], [5.155, 7.275, 5.915], [0.322, 10.137, 7.409], [8.293, 3.833, 16.374], [3.963, 4.584, 13.86], [6.736, 7.377, 5.531], [5.046, 8.563, 10.566], [4.384, 8.617, 5.494], [4.37, 9.854, 8.04], [6.103, 6.837, 12.253], [9.487, 2.588, 13.0], [9.872, 4.048, 12.198], [8.979, 3.137, 6.068], [9.282, 7.748, 13.761], [10.008, 3.449, 9.104], [4.507, 0.602, 10.341], [8.901, 5.231, 12.671], [3.744, 2.895, 21.087], [2.184, 5.486, 18.778], [8.988, 1.484, 20.602], [3.746, 1.523, 22.562], [1.997, 4.013, 20.785], [10.482, 8.571, 18.99], [0.246, 2.898, 21.083], [7.157, 3.2, 18.96], [5.487, 0.205, 18.49], [2.312, 2.711, 14.065], [5.493, 1.484, 20.601], [3.742, 6.782, 22.533], [0.336, 3.886, 15.401], [9.716, 5.2, 18.412], [5.717, 9.024, 17.419], [1.999, 9.269, 20.773], [2.308, 4.176, 15.62], [5.444, 1.744, 17.238], [7.245, 4.343, 22.606], [6.435, 5.438, 17.358], [3.741, 4.34, 22.608], [0.248, 8.153, 21.054], [5.493, 5.491, 22.171], [8.993, 4.01, 20.791], [7.427, 0.105, 18.863], [3.751, 9.579, 22.592], [8.998, 0.228, 22.179], [7.607, 6.647, 13.477], [5.493, 4.011, 20.796], [0.247, 4.343, 22.6], [7.248, 8.149, 21.058], [5.31, 3.721, 18.102], [0.244, 6.783, 22.525], [5.49, 6.738, 20.579], [3.761, 2.83, 19.042], [9.214, 7.096, 18.313], [5.502, 9.267, 20.776], [1.997, 6.742, 20.575], [8.957, 8.916, 16.918], [0.351, 9.7, 13.057], [7.242, 1.525, 22.563], [0.249, 9.58, 22.592], [0.247, 1.524, 22.553], [9.25, 10.39, 18.179], [3.749, 8.15, 21.055], [7.242, 6.783, 22.534], [9.683, 2.418, 15.159], [3.707, 8.021, 18.975], [4.152, 5.46, 18.503], [0.284, 2.658, 19.034], [8.989, 6.739, 20.576], [7.251, 9.58, 22.597], [1.916, 3.934, 17.582], [2.372, 6.109, 15.53], [0.853, 0.194, 18.028], [1.996, 5.491, 22.164], [4.646, 7.275, 15.994], [7.242, 2.896, 21.089], [0.504, 1.086, 15.051], [5.416, 7.171, 18.215], [8.994, 5.49, 22.166], [1.376, 6.937, 17.903], [7.326, 7.564, 18.915], [5.5, 0.228, 22.18], [2.001, 1.486, 20.6], [9.04, 3.355, 18.291], [8.997, 9.268, 20.774], [2.0, 0.229, 22.178], [9.162, 1.607, 17.074], [2.096, 1.778, 18.295], [2.012, 8.982, 18.14], [3.381, 0.108, 18.546], [4.379, 2.175, 16.136], [2.006, 1.338, 14.999], [1.834, 2.805, 12.349], [2.808, 4.939, 11.997], [5.671, 8.658, 15.754], [10.055, 1.456, 11.944], [8.596, 6.553, 16.343], [5.182, 10.277, 12.63], [7.003, 8.085, 14.969], [4.943, 9.929, 15.213], [6.892, 5.293, 14.75], [3.119, 7.888, 13.816], [8.298, 8.083, 15.79], [2.412, 8.746, 16.234], [5.011, 5.379, 15.17]]}, "structure_after_r2SCAN": {"cell_angstrom": [10.5, 10.5, 28.0], "elements": "Si O Si Si Si O O Si O O Si O O O O O Si O Si O O O O Si O Si Si O O O O Si O O O Si Si Si O O O Si Si Si Si O Si O O O O O O Si O O Si O O O O O O O O O Si O O Si O O Hf Hf O O O O Hf O Hf O O O O O O O Hf O O O O Hf Hf O O O Hf Hf O O Hf Hf O O O Hf O O O O O O O Hf Hf O Hf O O O O O O O O Hf O Hf O Hf Hf O O Hf O Hf O Hf O Hf Hf O Be Be Be Li Be Be O O O O O O Be O Li", "tags": "000101000001100001110101011000110100001110110110101011000011010011101011212221211122111211212222122122212211221122212211112211121211211221221111111111111111111", "positions_angstrom": [[4.517, 4.554, 6.383], [3.075, 4.313, 7.077], [4.161, 9.939, 6.4], [5.494, 9.945, 11.038], [8.043, 7.101, 6.466], [0.997, 7.196, 12.181], [4.951, 3.144, 5.727], [3.866, 0.668, 8.881], [1.1, 3.578, 8.743], [8.564, 9.489, 8.832], [5.426, 1.963, 6.744], [9.475, 0.521, 10.923], [1.071, 3.994, 12.26], [9.339, 2.092, 8.472], [1.422, 2.11, 6.636], [8.844, 5.83, 5.87], [1.598, 0.598, 7.217], [2.85, 0.089, 13.854], [4.542, 0.076, 13.972], [7.069, 10.089, 10.826], [9.036, 8.365, 6.528], [4.822, 1.73, 14.205], [6.899, 2.22, 7.309], [7.687, 5.075, 16.17], [2.257, 0.732, 8.695], [5.127, 6.951, 11.035], [8.618, 9.788, 10.44], [7.51, 6.721, 7.964], [4.508, 1.939, 8.098], [8.569, 0.456, 6.575], [4.483, 3.579, 16.277], [3.177, 7.347, 15.409], [5.689, 4.797, 7.49], [3.464, 2.811, 11.884], [2.621, 10.382, 6.181], [6.006, 6.187, 8.262], [9.541, 4.578, 6.585], [8.461, 1.982, 7.09], [3.539, 6.632, 11.461], [5.609, 6.013, 9.815], [9.218, 8.453, 11.248], [9.264, 9.726, 7.365], [10.208, 8.179, 12.532], [3.913, 2.91, 13.412], [1.624, 3.633, 7.19], [1.264, 1.219, 12.018], [1.772, 10.296, 12.618], [5.227, 0.574, 5.929], [2.573, 9.199, 11.71], [0.638, 4.596, 6.326], [9.636, 3.559, 10.642], [5.017, 7.252, 7.542], [2.913, 1.551, 16.29], [2.558, 7.66, 12.301], [9.304, 4.631, 8.219], [4.519, 5.859, 5.392], [5.155, 7.275, 5.915], [0.322, 10.137, 7.409], [8.377, 3.635, 16.361], [4.035, 4.425, 13.865], [6.736, 7.377, 5.531], [5.085, 8.471, 10.542], [4.384, 8.617, 5.494], [4.37, 9.854, 8.04], [6.14, 6.738, 12.258], [9.574, 2.456, 12.978], [9.949, 3.93, 12.209], [8.979, 3.137, 6.068], [9.312, 7.635, 13.741], [10.008, 3.449, 9.104], [4.526, 0.534, 10.332], [8.988, 5.111, 12.708], [3.86, 2.681, 21.068], [2.292, 5.29, 18.762], [9.104, 1.27, 20.583], [3.862, 1.309, 22.543], [2.113, 3.799, 20.766], [10.582, 8.394, 18.987], [0.362, 2.684, 21.064], [7.267, 3.006, 18.946], [5.601, 0.004, 18.455], [2.397, 2.54, 14.05], [5.609, 1.27, 20.582], [3.858, 6.568, 22.514], [0.415, 3.673, 15.404], [9.816, 4.991, 18.374], [5.806, 8.82, 17.401], [2.116, 9.055, 20.754], [2.384, 4.001, 15.606], [5.55, 1.547, 17.207], [7.361, 4.129, 22.587], [6.528, 5.244, 17.319], [3.857, 4.126, 22.589], [0.364, 7.939, 21.035], [5.609, 5.277, 22.152], [9.109, 3.796, 20.772], [7.54, -0.088, 18.84], [3.867, 9.365, 22.573], [9.114, 0.014, 22.16], [7.652, 6.502, 13.472], [5.609, 3.797, 20.777], [0.363, 4.129, 22.581], [7.364, 7.935, 21.039], [5.419, 3.522, 18.08], [0.36, 6.569, 22.506], [5.606, 6.524, 20.56], [3.876, 2.636, 19.026], [9.355, 6.89, 18.273], [5.618, 9.053, 20.758], [2.113, 6.528, 20.556], [9.076, 8.717, 16.884], [0.4, 9.564, 13.043], [7.358, 1.311, 22.544], [0.365, 9.366, 22.573], [0.363, 1.31, 22.534], [9.366, 10.184, 18.15], [3.865, 7.936, 21.036], [7.358, 6.569, 22.515], [9.748, 2.224, 15.131], [3.812, 7.811, 18.955], [4.257, 5.264, 18.482], [0.394, 2.458, 19.014], [9.105, 6.525, 20.557], [7.368, 9.366, 22.578], [2.023, 3.743, 17.569], [2.416, 5.932, 15.545], [0.968, 0.003, 18.008], [2.112, 5.277, 22.145], [4.713, 7.088, 15.956], [7.358, 2.682, 21.07], [0.584, 0.914, 15.004], [5.535, 6.968, 18.202], [9.11, 5.276, 22.147], [1.431, 6.736, 17.921], [7.45, 7.348, 18.886], [5.616, 0.014, 22.162], [2.117, 1.272, 20.581], [9.144, 3.147, 18.265], [9.113, 9.054, 20.755], [2.116, 0.015, 22.159], [9.275, 1.407, 17.054], [2.203, 1.583, 18.281], [2.117, 8.786, 18.135], [3.494, -0.087, 18.541], [4.462, 1.992, 16.131], [2.086, 1.168, 14.984], [1.906, 2.651, 12.363], [2.878, 4.754, 11.854], [5.742, 8.471, 15.742], [10.143, 1.318, 11.957], [8.7, 6.349, 16.311], [5.209, 10.129, 12.606], [7.078, 7.9, 14.992], [5.04, 9.754, 15.186], [6.975, 5.109, 14.725], [3.14, 7.71, 13.803], [8.405, 7.887, 15.765], [2.495, 8.552, 16.234], [5.1, 5.18, 15.18]]}, "run_times": ["melt and quench of 2 cells with the learned potential PET-MAD, 64 runs (159 atoms): 2,230 to 5,603 s each on 4 vCPUs (AMD EPYC, Intel Xeon).", "r²SCAN relaxation, 128 runs (159 atoms): 107 to 1,411 s each on 16 vCPUs (AMD EPYC, Intel Xeon).", "HSE06 single point, 4 runs (159 atoms): 487 to 757 s each on 16 vCPUs (AMD EPYC, Intel Xeon)."]}